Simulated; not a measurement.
{"formula": "CaCo2", "space_group": "Fd-3m", "property": "band gap", "method": {"name": "HSE06, without phonons or spin–orbit coupling", "program": "dft", "known_error": "In our tests HSE06 closed several narrow gaps, of up to 0.3 eV, and an optical one of 0.75 eV. A zero can also be false where the real crystal has a lower symmetry."}, "notes": ["The remaining notes are on the crystal's structure and ground state.", "r²SCAN puts the magnetic metals Cr, Fe and Co too low in energy beside many of their compounds, so one that has been made can seem unstable, most of all where that element is among its competing phases.", "r²SCAN can give a metal moments that are too large, or that the real one lacks, and can choose the wrong order."], "values": {"band_gap_eV": 0.0}, "structure": {"origin_choice": 2, "cell": {"a": 7.215}, "sites": [["Ca", "8a", 0.125, 0.125, 0.125], ["Co", "16d", 0.5, 0.5, 0.5]], "relaxed_in": "r²SCAN", "starting_structure": "a calculated one from the Open Quantum Materials Database"}, "ground_state": {"method": "r²SCAN", "program": "dft", "energy_above_hull_meV_per_atom": 181, "band_gap_eV": 0.0, "magnetic_order": "ferromagnetic"}, "notes_on_the_results": {"notes": ["Neither spin has a gap at the Fermi level in HSE06."]}, "run_times": {"this_property": ["HSE06 single point with band energies (6 atoms, 6×6×6 k-mesh, bands at 7 k-points, spin-polarised): 32 s on 16 vCPUs (Intel Xeon).", "HSE06 single point (6 atoms, 6×6×6 k-mesh, spin-polarised): 17 s on 16 vCPUs (Intel Xeon).", "Together these used 13 vCPU-minutes."]}}